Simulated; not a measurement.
{"formula": "Nb2Co3B2", "space_group": "C2/m", "property": "magnetocrystalline anisotropy and orbital moments", "method": {"name": "r²SCAN with spin–orbit coupling, in the projected form, by second variation, summed by tetrahedra", "program": "dft", "known_error": "On 20 ferromagnetic metals in our tests, given their measured structures and orders, it had the measured easy direction for 16 and the anisotropy constant within a factor of two for 10, but another order can reverse its sign. r²SCAN has no unique form for spins that can tilt. On 60 random magnets with small cells, in the DFT code but with smearing, older PAW data and coarser k-meshes, the spin–orbit part in its multicollinear form, which we trust less, differed from the projected form's by a median of 21%, and had the other sign for 6. In the projected form, second variation came within 10% of self-consistent runs for 56 of the 58 of those that had both."}, "notes": ["The anisotropy is for 0 K, and includes the dipolar energy. We haven't tested the orbital moments against measurements.", "The remaining notes are on the crystal's structure and ground state.", "r²SCAN puts the magnetic metals Cr, Fe and Co too low in energy beside many of their compounds, so one that has been made can seem unstable, most of all where that element is among its competing phases.", "r²SCAN can give a metal moments that are too large, or that the real one lacks, and can choose the wrong order."], "values": {"anisotropy_constant_MJ_per_m3": 0.55, "anisotropy_energy_meV_per_magnetic_atom": 0.13, "easy_axis": "b", "hard_axis": "[1 0 −0.23]", "direction_is_clear_of_the_k_point_error": true, "orbital_moments_μB": {"spins along b": {"Co1": -0.002, "Co2": 0.055}, "spins along [0.39 0 1]": {"Co1": 0.005, "Co2": 0.056}}}, "structure": {"cell": {"a": 8.649, "b": 3.119, "c": 6.219, "beta": 114.63}, "sites": [["Nb", "4i", 0.3591, 0, 0.2127], ["Co", "2a", 0, 0, 0], ["Co", "4i", 0.1286, 0, 0.4346], ["B", "4i", 0.3518, 0, 0.7912]], "relaxed_in": "r²SCAN", "starting_structure": "a calculated one from the Open Quantum Materials Database"}, "ground_state": {"method": "r²SCAN", "program": "dft", "energy_above_hull_meV_per_atom": 68, "magnetic_order": "antiferromagnetic"}, "notes_on_the_results": {"notes": ["In the calculated order, spins are parallel out to 2.47 Å, and opposed in all of the Co2–Co2 pairs at 2.67 Å and in none at 3.12 Å. An element's sites are numbered as they come in the structure. The real crystal's pattern can be another.", "Spin–orbit coupling is added to the collinear state by second variation. In r²SCAN the spin moments within atomic spheres are Co1 ±0.11, Co2 ±1.32 μB.", "The easiest direction is b. Spins along [0.39 0 1] cost 0.131 meV per magnetic atom more, and along [1 0 −0.23], the hardest, 0.244. The barrier between the first two is K = 0.55 MJ/m³, to within about 0.03 from the k-points and how they are summed.", "In meV per magnetic atom, the energy along [0.39 0 1] less that along b is made of +0.110 from spin–orbit coupling in second variation with smearing, +0.012 from removing the smearing and +0.009 from the dipolar fields between the atoms (without a sample's shape). Half the change in each element's spin–orbit energy is Nb +0.030, Co +0.078, B +0.000. That splits what two elements cause together equally between them, and would add up to the first part if second order were exact.", "Orbital moments are means over a site's atoms, projected on orthogonalised (Löwdin) atomic orbitals, in second variation, and positive where parallel to the atom's spin.", "The dipolar part is summed over the spin density of the run without spin–orbit coupling. It leaves out each atom's field on itself, taking an atom to be all the points that lie nearest to it.", "In its projected form, r²SCAN sees the spin density only along the direction that is being tested, so a tilt of the spins away from that direction has no exchange field.", "The finest k-mesh has 2,304 points. The directions' energies are summed on it by tetrahedra, which have no smearing but converge more slowly with the k-mesh. The density, the spin and orbital moments and the elements' shares have a Gaussian smearing of 0.1 eV. The PAW data and the cutoff, of 561 eV, are the defaults of the DFT code."]}, "run_times": {"this_property": ["r²SCAN single point (14 atoms, 288 k-points, spin-polarised): 19 s on 8 vCPUs (Intel Xeon).", "NumPy and SciPy, dipolar sum over the spin density: 4 s on 8 vCPUs (Intel Xeon).", "r²SCAN single point with force-theorem magnetic anisotropy, continued from the converged state (14 atoms, 288 k-points, 2,304-point k-mesh for the non-self-consistent bands, spin-polarised): 4.8 min on 8 vCPUs (Intel Xeon).", "Together these used 42 vCPU-minutes."]}}